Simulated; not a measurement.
{"formula": "MgHfZr4", "space_group": "P2_1/m", "property": "orbital make-up of the electronic states", "method": {"name": "r²SCAN, with Löwdin's projections of the states", "program": "our DFT code", "known_error": "In our tests on 61 crystals, our DFT code and VASP agreed within 0.05 eV on a centre and 1 point on a share nine times in ten, but another choice of orbitals often changes a share by 10 to 60% of itself, and typically moves a centre by 0.1 eV, or by 0.3 for an early metal's d and 0.7 for a metal's p."}, "notes": ["Our DFT code projects the states on free atoms' orbitals, made orthogonal by Löwdin's method, and our own script averages over energy, so counts and shares are approximate.", "A shell's centre is the mean energy of the middle 80% of its filled states, over all its element's atoms, and its marks are the means around their 10% and 90% points. Its count includes its share of the bonds, so a formally empty shell has one too.", "Energies are from the Fermi level, and states are counted down to −17 eV. A shell may have gaps between its marks, so its centre is a mean and needn't be a level. Weight in a distant band can pull a mark far out, and the centre too.", "Densities of states are of both spins, and are converged to about 5%, except beside narrow peaks and in dips. Those at the Fermi level are averaged over about 0.1 eV, so beside a steep edge they take in its tail.", "The rest of the states lies in shells that aren't named, such as most elements' outer s, or in no orbital, as between the atoms. Most metals' empty p shells aren't projected on, so their neighbours' counts and shares take in part of that weight.", "These states are calculated without spin–orbit coupling, which would split Hf 5d.", "The remaining notes are on the crystal's structure and ground state.", "r²SCAN can give a metal moments that are too large, or that the real one lacks, and can choose the wrong order."], "structure": {"cell": {"a": 5.603, "b": 6.373, "c": 7.769, "beta": 90.23}, "sites": [["Mg", "2a", 0, 0, 0], ["Hf", "2e", 0.171, 0.25, 0.6646], ["Zr", "2e", 0.4985, 0.25, 0.0007], ["Zr", "2e", 0.8398, 0.25, 0.3379], ["Zr", "4f", 0.335, 0.5012, 0.3411]], "relaxed_in": "r²SCAN", "starting_structure": "a calculated one from the Alexandria database"}, "values": {"filled_shells": {"Hf 5d": {"electrons_per_atom": 3.1, "centre_eV": -1.42, "lower_mark_eV": -2.7, "upper_mark_eV": -0.3}, "Zr 4d": {"electrons_per_atom": 3.2, "centre_eV": -1.36, "lower_mark_eV": -2.8, "upper_mark_eV": -0.3}}, "states_at_the_fermi_level_per_eV_per_atom": 1.12, "mean_states_per_eV_per_atom_in_ranges_from_the_fermi_level": {"−1.5 to 0 eV": 1.13, "−0.3 to 0 eV": 1.21, "0 to 0.3 eV": 1.1, "0 to 1.5 eV": 1.11}, "shares_at_the_fermi_level_percent": {"Zr 4d": 66, "Hf 5d": 14, "the rest": 20}, "states_at_the_fermi_level_per_eV_per_atom_of_its_element": {"Hf 5d": 0.97, "Zr 4d": 1.11}}, "ground_state": {"method": "r²SCAN", "program": "our DFT code", "energy_above_hull_meV_per_atom": 115, "magnetic_order": "antiferromagnetic"}, "notes_on_the_results": {"notes": ["Within 1.5 eV of the Fermi level the density of states, per eV and atom and averaged over about 0.1 eV, is highest (1.28) at −0.80 eV. Within 1.5 eV of the Fermi level it is lowest (0.95) at −1.05 eV."]}, "run_times": {"this_property": ["Our DFT code, r²SCAN single point with density of states (24 atoms, 120 k-points, 594-point k-mesh for the density of states, spin-polarised): 2.6 min on 16 vCPUs (AMD EPYC)."]}}